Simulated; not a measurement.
{"series": "Substitutional Ge at the perfect 60° dislocation (glide set) in diamond-cubic elements", "what_changes": "the host", "about": "These values are gathered from the members' own records, and the series may have further members that aren't given here. A pair of members is compared in the methods that have both. The methods disagree on it if two put it in opposite orders, each by more than any stated margin, and it's otherwise too close to tell if one is within that margin. Signs are counted likewise. A percentage is null where the mean size is within the margin. Agreement between methods doesn't show that they're right.", "quantities": [{"quantity": "the binding energy at the best place found, with the Fermi level at mid-gap unless a note says otherwise, in eV (positive for attraction)", "methods_and_checks": ["Plane-wave PAW DFT, on periodic arrays of dislocations 1 to 4 nm apart. r²SCAN relaxed the structures, and the other methods are single points. This kind of calculation missed its small check against measurements. In Si, r²SCAN binds neutral O 44% and neutral B 90% more strongly than measured, and neutral Au 53% more weakly, though measurements average over sites. A weaker check of sites, mostly against images of nitride alloys, passed with 9 of 10: in eight cases in GaN, AlN and diamond (four from one experiment) r²SCAN puts the solute on the observed side of the core, as its size alone would, and in GaN it picks the dislocation that gathers more Al, but not the one that gathers more Mg. Binding energies in other hosts, and the charge levels, are unchecked."], "members": [{"member": "diamond", "r²SCAN": 4.94, "HSE06": 4.97, "dielectric-dependent r²SCAN hybrid": 5.02}, {"member": "Si", "note": "In r²SCAN the clean cell would itself take up charge at that Fermi level, so the neutral line isn't the true reference there.", "r²SCAN": 0.16, "HSE06": 0.17, "dielectric-dependent r²SCAN hybrid": 0.16}], "agreement": {"margin": 0.03, "all methods": {"on_each_member's_sign": {"agree": 2, "disagree": 0}, "on_each_pair's_order": {"agree": 1, "disagree": 0}}, "HSE06 against r²SCAN": {"on_each_member's_sign": {"agree": 2, "disagree": 0}, "on_each_pair's_order": {"agree": 1, "disagree": 0}, "mean_difference": 0.02, "mean_absolute_difference_as_percent_of_the_mean_size": 0.8, "mean_absolute_difference_in_changes_between_members_as_percent_of_their_mean_size": 0.4}, "dielectric-dependent r²SCAN hybrid against r²SCAN": {"on_each_member's_sign": {"agree": 2, "disagree": 0}, "on_each_pair's_order": {"agree": 1, "disagree": 0}, "mean_difference": 0.04, "mean_absolute_difference_as_percent_of_the_mean_size": 1.6, "mean_absolute_difference_in_changes_between_members_as_percent_of_their_mean_size": 1.7}}}]}